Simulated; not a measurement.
{"formula": "EuS", "space_group": "Fm-3m", "property": "surface energy and work function", "of": {"face": "(1 0 0)", "termination": "EuS, with EuS at 2.92 Å beneath it as cut"}, "method": {"name": "r²SCAN+rVV10 on a slab", "program": "dft", "known_error": "In our r²SCAN tests on four faces of Fe and Ni, work functions were 0.25 to 1.0 eV too low, and Fe's mean surface energy matched measurement; other magnets' are untested."}, "notes": ["The slab was started in the crystal's magnetic order, and no other was tried at the face.", "The surface stress is rough: in our test on one face of a metal, it went from 0.8 to 1.9 N/m with the mesh and the thickness.", "The moments are sizes, for each element's outermost atoms, however deep those lie. Each is within a sphere whose radius is about 0.4 of its atom's shortest bond, so a change in that bond at the face changes the value by that alone.", "The cut breaks 11.7 Eu–S (2.92 Å) bonds per nm², for the two new faces together.", "The slab is bare and stoichiometric. A learned potential (PET-OMat) chose its cut and starting positions, from which r²SCAN+rVV10 relaxed it. A reconstruction may have been missed, and no other thickness was tried.", "The remaining notes are on the crystal's structure and ground state.", "r²SCAN can make the volume of a compound of divalent Eu 5% too small."], "caution": "The crystal's structure or ground state is in some doubt; see the notes after the results.", "values": {"surface_energy_J_per_m2": 0.69, "work_function_eV": 2.41, "tensile_surface_stress_averaged_over_directions_N_per_m": 0.6, "outer_atoms_move_out_from_slab_middle_A": {"Eu": -0.07, "S": 0.02}, "moment_within_spheres_of_topmost_atoms_μB": {"Eu": 6.79}, "their_moment_within_spheres_in_the_crystal_μB": {"Eu": 6.77}}, "measured": ["Measured on EuS (cubic, Fm-3m): work function 3.3 eV."], "structure": {"cell": {"a": 5.835}, "sites": [["Eu", "4a", 0, 0, 0], ["S", "4b", 0.5, 0.5, 0.5]], "relaxed_in": "r²SCAN+rVV10", "starting_structure": "a measured one from the Crystallography Open Database", "slab": {"atoms": 10, "thickness_A": 14.6, "surface_cell": {"a": 4.13, "b": 4.13, "gamma": 90.0}}}, "ground_state": {"method": "r²SCAN+rVV10", "program": "dft", "energy_above_hull_meV_per_atom": 0, "magnetic_order": "ferromagnetic"}, "notes_on_the_results": {"notes": ["The remaining notes are on the crystal's structure and ground state.", "Its volume ends 7% smaller than in the measured structure from which it began, which is beyond the usual error.", "r²SCAN puts europium's filled 4f states too high, which often closes a gap, and then makes its magnetic order unreliable. In that functional the crystal's electrons nearly fill whole bands, so the real one may well be a semiconductor.", "r²SCAN+rVV10 can choose the wrong magnetic order in a metal."]}, "run_times": {"this_property": ["The learned potential PET-OMat, first guess at the structure, which DFT may not use (2 atoms): 7 s on 4 vCPUs (Intel Xeon).", "The learned potential PET-OMat, screening and relaxations of candidate slabs, 3 runs (at most 96 atoms): from 15 s (1 face) to 36 s (7 faces) on 16 vCPUs, summing to 67 s.", "r²SCAN+rVV10 relaxation in a fixed cell, 4 runs (spin-polarised, cell with vacuum): from 15 s (10 atoms, 81 k-points, 3 steps) to 66 s (28 atoms, 35 k-points, 4 steps) on 16 vCPUs, summing to 2.5 min.", "r²SCAN+rVV10 single point, 6 runs (spin-polarised): from 15 s (10 atoms, 196 k-points, cell with vacuum) to 1.8 min (28 atoms, 70 k-points, cell with vacuum) on 16 vCPUs (AMD EPYC), summing to 4.8 min.", "r²SCAN+rVV10 single point, 2 runs (2 atoms, spin-polarised): 43 s (4,508 k-points) and 1.9 min (4,480 k-points) on 4 vCPUs (Intel Xeon).", "Together these used 2.4 vCPU-hours.", "These runs were for 4 cuts of its faces together."]}}